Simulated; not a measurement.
{"formula": "YBiRu2O7", "space_group": "Imma", "property": "orbital make-up of the electronic states", "method": {"name": "r²SCAN, with Löwdin's projections of the states", "program": "our DFT code", "known_error": "In our tests on 61 crystals, our DFT code and VASP agreed within 0.05 eV on a centre and 1 point on a share nine times in ten, but another choice of orbitals often changes a share by 10 to 60% of itself, and typically moves a centre by 0.1 eV, or by 0.3 for an early metal's d and 0.7 for a metal's p."}, "notes": ["Our DFT code projects the states on free atoms' orbitals, made orthogonal by Löwdin's method, and our own script averages over energy, so counts and shares are approximate.", "A shell's centre is the mean energy of the middle 80% of its filled states, over all its element's atoms, and its marks are the means around their 10% and 90% points. Its count includes its share of the bonds, so a formally empty shell has one too.", "What a shell has below the lowest energy that is counted, as in the 2s bands of N, O and F, is left out, so its count can be short.", "Energies are from the valence-band top, and states are counted down to −12 eV, or −17 for Bi 6s. A shell may have gaps between its marks, so its centre is a mean and needn't be a level. Weight in a distant band can pull a mark far out, and the centre too.", "The shares of the highest filled and the lowest empty state are means over any states that are degenerate with them. Those within 0.3 eV can differ, since a flatter band nearby can outweigh that state.", "The rest of the states lies in shells that aren't named, such as most elements' outer s, or in no orbital, as between the atoms. Most metals' empty p shells aren't projected on, so their neighbours' counts and shares take in part of that weight.", "The d shell of Y is wide enough to take in part of the neighbours' states, so its weight in the filled states can be too high.", "These states are calculated without spin–orbit coupling, which would split Bi 6p.", "The remaining notes are on the crystal's structure and ground state.", "The ground state's band edges weren't searched for again with spin–orbit coupling, so its gap with that may be too wide. The ground state's two gaps alone don't show whether spin–orbit coupling has inverted the bands.", "The magnetic orders were compared without spin–orbit coupling, which is strong on Ru, and can change which is lowest.", "r²SCAN can choose the wrong magnetic order, or give one to a crystal that really has none."], "caution": "The crystal's structure or ground state is in some doubt; see the notes after the results.", "structure": {"cell": {"a": 7.214, "b": 7.27, "c": 10.26}, "sites": [["Y", "4a", 0, 0, 0], ["Bi", "4c", 0.25, 0.25, 0.25], ["Ru", "4b", 0, 0, 0.5], ["Ru", "4d", 0.25, 0.25, 0.75], ["O", "4e", 0, 0.25, 0.1168], ["O", "4e", 0, 0.25, 0.4214], ["O", "4e", 0, 0.25, 0.8336], ["O", "16j", 0.2101, 0.0437, 0.6234]], "relaxed_in": "r²SCAN", "starting_structure": "a calculated one from the Materials Project"}, "values": {"filled_shells": {"Y 4d": {"electrons_per_atom": 1.1, "centre_eV": -4.88, "lower_mark_eV": -7.3, "upper_mark_eV": -2.2}, "Bi 6s": {"electrons_per_atom": 1.8, "centre_eV": -9.38, "lower_mark_eV": -11.3, "upper_mark_eV": -2.2}, "Bi 6p": {"electrons_per_atom": 1.2, "centre_eV": -5.43, "lower_mark_eV": -7.2, "upper_mark_eV": -1.7}, "Ru 4d": {"electrons_per_atom": 5.9, "centre_eV": -3.59, "lower_mark_eV": -7.2, "upper_mark_eV": -0.5}, "O 2p": {"electrons_per_atom": 4.9, "centre_eV": -4.5, "lower_mark_eV": -7.0, "upper_mark_eV": -2.3}}, "shares_within_0.3_eV_of_the_valence_band_top_percent": {"Ru 4d": 68, "O 2p": 26, "Bi 6s": 1, "Y 4d": 1, "Bi 6p": 1, "the rest": 2}, "shares_within_0.3_eV_of_the_conduction_band_bottom_percent": {"Ru 4d": 73, "O 2p": 21, "Bi 6p": 3, "Y 4d": 1, "Bi 6s": 1, "the rest": 2}, "shares_of_the_highest_filled_state_percent": {"Ru 4d": 69, "O 2p": 27, "Bi 6s": 1, "the rest": 2}, "shares_of_the_lowest_empty_state_percent": {"Ru 4d": 75, "O 2p": 20, "Bi 6p": 2, "Y 4d": 1, "Bi 6s": 1, "the rest": 2}}, "ground_state": {"method": "r²SCAN", "program": "our DFT code", "energy_above_hull_meV_per_atom": 7, "magnetic_order": "antiferromagnetic"}, "notes_on_the_results": {"notes": ["The remaining notes are on the crystal's structure and ground state.", "One compound that might be among its lowest competing phases, Bi₁₅Ru₁₆O₅₅ (from the Materials Project, space group Cm, with 172 atoms in its primitive cell), went uncalculated, so the energy above the hull may be too low.", "In its magnetic order, a distortion shifts atoms by up to 0.09 Å, which is averaged out in the structure that is given.", "Without a U, the gap in r²SCAN of a compound with moments on an open d shell can be several times too narrow."]}, "run_times": {"this_property": ["Our DFT code, r²SCAN single point with density of states (44 atoms, 48 k-points, 384-point k-mesh for the density of states, spin-polarised): 13 min on 16 vCPUs (AMD EPYC)."]}}